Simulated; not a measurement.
{"formula": "VNiPt", "space_group": "Imm2", "property": "electric field gradients and quadrupole couplings", "method": {"name": "r²SCAN", "program": "our DFT code", "known_error": "These runs use's own PAW data, which differ from the ground state's."}, "notes": ["The gradients are for atoms at rest. Vzz is the tensor's principal value of largest size. A coupling is the size of eQVzz/h, for the isotope's tabulated quadrupole moment Q (Stone, IAEA, INDC(NDS)-0833, 2021).", "Spin–orbit coupling is left out, which can move the gradients at and beside Pt. In our tests it moved some heavy elements' by next to nothing, and Bi's in Bi₂Se₃ by over half.", "We haven't compared a gradient at Pt with measurement, so the known error doesn't cover it."], "caution": "Some of these results are doubtful; see the notes after them.", "structure": {"cell": {"a": 2.667, "b": 3.62, "c": 7.97}, "sites": [["V", "2a", 0, 0, 0], ["Ni", "2a", 0, 0, 0.3439], ["Pt", "2a", 0, 0, 0.6718]], "relaxed_in": "r²SCAN", "starting_structure": "a calculated one from the Open Quantum Materials Database"}, "values": {"sites": {"V": {"Vzz_1e21_V_per_m2": 0.29, "asymmetry": 0.82, "isotope": "51V", "quadrupole_coupling_size_MHz": 0.366, "highest_NQR_line_MHz": 0.073}, "Ni": {"Vzz_1e21_V_per_m2": 2.44, "asymmetry": 0.75, "isotope": "61Ni", "quadrupole_coupling_size_MHz": 9.55, "highest_NQR_line_MHz": 5.21}, "Pt": {"Vzz_1e21_V_per_m2": 13.2, "asymmetry": 0.07, "Vzz_axis": "along b"}}}, "ground_state": {"method": "r²SCAN", "program": "our DFT code", "energy_above_hull_meV_per_atom": 27, "magnetic_order": "none"}, "notes_on_the_results": {"notes": ["By Löwdin's projections in our DFT code, Pt's d orbitals hold 8.90 electrons, and dxy + dx²−y² − (dxz + dyz)/2 − dz² is −0.01, with z along the axis of Vzz. These counts move charge from anions to cations, so they compare only between sites with like neighbours, and to about 0.03 electron. A positive imbalance makes Vzz more positive, but uneven p orbitals, which aren't counted, often outweigh it.", "The gradient at Pt is what is left of large parts that cancel.", "The gradient at Ni is less sure than the known error says. In our repeats of gradients over 0.3 × 10²¹ V/m² that passed our other checks, our DFT code's and VASP's sizes differed by over a quarter at 17 of 48 sites of Ni, against 4% of the sites of most other elements.", "At V and Ni, a coarser mesh of k-points may change the gradient by up to a quarter, or by 0.04 × 10²¹ V/m² where it is small.", "Where the asymmetry is near 1, Vzz's sign and axis say little."]}, "run_times": {"this_property": ["Our DFT code, r²SCAN single point with electric field gradients (3 atoms, 30,375 k-points): 3.8 min on 4 vCPUs (Intel Xeon).", "Our DFT code, r²SCAN single point with electric field gradients on a coarser k-mesh as a check (3 atoms, 10,368 k-points): 2.2 min on 4 vCPUs (Intel Xeon).", "Our DFT code, r²SCAN single point (3 atoms, 6,000 k-points): 29 s on 4 vCPUs (AMD EPYC).", "Together these used 26 vCPU-minutes."]}}